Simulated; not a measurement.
{"formula": "Sc2Se2S", "space_group": "C2/m", "property": "Seebeck coefficient against doping and temperature", "of": {"carriers": "holes"}, "method": {"name": "Boltzmann equation at a constant relaxation time, on HSE06's bands with spin–orbit coupling, as our own script fitted them to its levels and r²SCAN's", "program": "The DFT code and BoltzTraP2 26.3.1", "known_error": "In our tests on 16 doped crystals with gaps under 1 eV in r²SCAN, it missed 66 measured coefficients by 20 μV/K in the median, and nine in ten by under 70."}, "notes": ["BoltzTraP2 interpolated the bands from 475 k-points that symmetry leaves distinct, and misses further points near the edges by about 1 meV.", "Each mass is that of one parabolic band with as many holes and the same conductivity or Seebeck coefficient.", "The values without an axis are for grains of all orientations side by side. In so low a symmetry the axes are the conductivity's principal ones, which are found anew at each doping and temperature.", "While one sign of carrier conducts, the coefficient depends on how the relaxation time changes with energy, and not on its length. The second set of values has scattering in proportion to the density of states, which in doped crystals missed measurements by more, nearly always falling short, and sometimes had the wrong sign.", "Doping only moves the Fermi level in the static crystal's bands, which is crude at 10²¹ per cm³. Phonon drag and polarons are left out, and whether the crystal can be so doped or so heated isn't calculated."], "caution": "Some of these results are doubtful; see the notes after them.", "structure": {"cell": {"a": 6.524, "b": 11.458, "c": 6.487, "beta": 107.19}, "sites": [["Sc", "2a", 0, 0, 0], ["Sc", "2d", 0, 0.5, 0.5], ["Sc", "4g", 0, 0.3376, 0], ["Se", "8j", 0.2422, 0.164, 0.252], ["S", "4i", 0.2746, 0, 0.7685]], "relaxed_in": "r²SCAN", "starting_structure": "a calculated one, made by putting other elements into a structure from the Materials Project or the Crystallography Open Database and relaxing it with the learned potential PET-OMat"}, "values": {"net_doping_per_cm3": [1e+18, 1e+19, 1e+20, 1e+21], "seebeck_coefficient_microvolt_per_K": {"300 K": [440, 250, 96, 30], "600 K": [542, 346, 166, 61], "900 K": [604, 407, 220, 91]}, "seebeck_coefficient_with_scattering_by_density_of_states_microvolt_per_K": {"300 K": [363, 182, 55, -2], "600 K": [470, 276, 107, 7], "900 K": [529, 333, 149, 21]}, "seebeck_coefficient_by_axis_microvolt_per_K": {"best conducting": {"300 K": [424, 237, 92, 31], "600 K": [532, 337, 161, 69], "900 K": [597, 411, 223, 100]}, "second": {"300 K": [448, 256, 98, 34], "600 K": [547, 350, 169, 63], "900 K": [608, 401, 220, 93]}, "third": {"300 K": [453, 260, 97, 24], "600 K": [548, 352, 168, 50], "900 K": [607, 410, 216, 77]}}, "conductivity_over_relaxation_time_1e18_per_ohm_m_s": {"300 K": [0.055, 0.55, 5.1, 34], "600 K": [0.051, 0.5, 4.7, 34], "900 K": [0.046, 0.45, 4.3, 33]}, "conductivity_over_relaxation_time_by_axis_1e18_per_ohm_m_s": {"best conducting": {"300 K": [0.065, 0.62, 5.3, 36], "600 K": [0.054, 0.53, 4.9, 36], "900 K": [0.047, 0.46, 4.5, 35]}, "second": {"300 K": [0.053, 0.53, 5.2, 36], "600 K": [0.05, 0.5, 4.8, 36], "900 K": [0.047, 0.46, 4.4, 35]}, "third": {"300 K": [0.048, 0.49, 4.8, 30], "600 K": [0.047, 0.47, 4.5, 29], "900 K": [0.044, 0.44, 4.2, 28]}}, "undoped_seebeck_coefficient_microvolt_per_K": {"900 K": -128}, "undoped_seebeck_coefficient_with_scattering_by_density_of_states_microvolt_per_K": {"900 K": 176}, "undoped_seebeck_coefficient_by_axis_microvolt_per_K": {"best conducting": {"900 K": -183}, "second": {"900 K": -151}, "third": {"900 K": -41}}, "undoped_conductivity_over_relaxation_time_1e18_per_ohm_m_s": {"900 K": 0.0013}, "undoped_conductivity_over_relaxation_time_by_axis_1e18_per_ohm_m_s": {"best conducting": {"900 K": 0.0014}, "second": {"900 K": 0.0014}, "third": {"900 K": 0.0012}}, "undoped_carriers_of_each_sign_per_cm3": {"900 K": 1.3e+16}, "fermi_level_below_the_valence_band_top_eV": {"300 K": [-0.06, 0.0, 0.11, 0.39], "600 K": [-0.19, -0.07, 0.08, 0.38], "900 K": [-0.34, -0.16, 0.04, 0.36]}, "conductivity_mass_in_electron_masses": {"300 K": [0.51, 0.52, 0.55, 0.82], "600 K": [0.56, 0.56, 0.59, 0.84], "900 K": [0.62, 0.62, 0.65, 0.87]}, "seebeck_mass_in_electron_masses": {"300 K": [0.66, 0.68, 0.73, 1.0], "600 K": [0.73, 0.73, 0.76, 1.0], "900 K": [0.79, 0.79, 0.82, 1.1]}, "highest_power_factor_over_relaxation_time_1e10_W_per_m_K2_s": {"300 K": 4.9, "600 K": 13, "900 K": 27}, "doping_at_that_power_factor_per_cm3": {"300 K": 6e+19, "600 K": 2e+20, "900 K": 1e+21}, "seebeck_coefficient_at_that_power_factor_microvolt_per_K": {"300 K": 128, "600 K": 131, "900 K": 91}, "with_a_coefficient_of_at_least_100_microvolt_per_K": {"highest_power_factor_over_relaxation_time_1e10_W_per_m_K2_s": {"900 K": 27}, "doping_at_that_power_factor_per_cm3": {"900 K": 8e+20}, "seebeck_coefficient_at_that_power_factor_microvolt_per_K": {"900 K": 100}}, "gap_of_these_bands_eV": 1.41}, "ground_state": {"method": "r²SCAN", "program": "dft", "energy_above_hull_meV_per_atom": 8, "magnetic_order": "none"}, "notes_on_the_results": {"notes": ["The bands are r²SCAN's, corrected by a fit to HSE06's own levels at 40 k-points. Near the edges the fit misses a point that is left out of it by about 3 meV, on average.", "The bands have a gap of 1.41 eV, against a gap of 0.91 eV in r²SCAN with spin–orbit coupling.", "Within 0.3 eV of their top, the valence bands have maxima at Γ (one valley) and at Γ (one valley, 0.03 eV lower).", "The undoped values hang on the gap, and the coefficient above all on the assumption that electrons and holes have the same relaxation time. At 900 K the two sets disagree even in its sign, so the bands alone don't settle it. At 900 K they hold only for a perfect crystal, since a real one's defects can outnumber so few carriers. At 300 and 600 K the gap is too wide for the sums to give them.", "The highest power factor is sought among the dopings of 10¹⁷ to 10²¹ per cm³ that give the coefficient the carriers' own sign, and leave the Fermi level within 0.5 eV of the gap. At 900 K it is still rising at one of those limits. At 900 K its coefficient is under 100 μV/K in size, so the carriers' own conduction of heat would leave a poor thermoelectric.", "The remaining notes are on the crystal's structure and ground state.", "At its size, the gap in r²SCAN is typically 20 to 40% too narrow, by our tests, and can be under half the real one."]}, "run_times": {"this_property": ["r²SCAN+SOC single point with band energies, 7 runs (10 atoms, 36 k-points): from 9 s (bands at 10 k-points) to 41 s (bands at 107 k-points) on 16 vCPUs (AMD EPYC), summing to 2.8 min.", "Gaussian-process model of a hybrid's correction to the bands, 3 runs: 1 s each on 4 vCPUs (AMD EPYC), summing to 3 s.", "HSE06+SOC single point with band energies, 2 runs (10 atoms, 3×3×3 k-mesh, light settings): 2.1 min (bands at 12 k-points) and 2.6 min (bands at 18 k-points) on 16 vCPUs (AMD EPYC).", "BoltzTraP2, band interpolation and Boltzmann transport (10 atoms, 6 bands, 475 irreducible k-points): 5 s on 4 vCPUs (AMD EPYC).", "BoltzTraP2, band interpolation and search for valleys (10 atoms, 6 bands, 475 irreducible k-points): 3 s on 4 vCPUs (AMD EPYC).", "Together these used 2.0 vCPU-hours."]}}